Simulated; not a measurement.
{"formula": "MnPa6Br15", "space_group": "Im-3m", "property": "band gap", "method": {"name": "HSE06, without phonons or spin–orbit coupling", "program": "dft", "known_error": "We have no test on such magnets, and in our tests on four magnetic dioxides of actinides HSE06 missed the measured gap by 0.3 eV on average."}, "notes": ["The least direct gap is taken within one spin.", "HSE06's band edges were sought on its k-mesh, at points where the ground state's bands lie at or near their edges, and where its own levels pointed to a narrower gap. So a place that symmetry doesn't fix is usually taken from those bands, and is only rough.", "HSE06 can hold up moments and open a false gap in a compound that is really a metal, as many with one d electron or a mixed valence are.", "HSE06 with spin–orbit coupling isn't set up here for magnets.", "Spin–orbit coupling, which is left out, splits a partly filled f shell, and may change this gap markedly.", "Coordinates of k are in the reciprocal axes of the conventional cell.", "The remaining notes are on the crystal's structure and ground state.", "Few compounds of Pa have been made, so a missing competing phase is likelier than usual.", "A partly filled 5f shell has several states in r²SCAN, and a calculation can end in one that is up to 0.1 eV per atom above the lowest, with another gap and another ranking of the magnetic orders. In our tests, r²SCAN's volumes for metals with moments on uranium, plutonium or americium ran from 6% too small to 15% too large.", "The ground state's moments on protactinium are the spins alone, without the orbital moments that spin–orbit coupling brings. The real moments on protactinium, and their order, may be quite different, and in many such metals they vanish.", "DFT can miss strong correlation in the 5f bands of protactinium, so the real states at the Fermi level may be quite different.", "r²SCAN+U+rVV10 can choose the wrong magnetic order, or give one to a crystal that really has none."], "caution": "Some of these results are doubtful; see the notes after them.", "structure": {"cell": {"a": 11.243}, "sites": [["Mn", "2a", 0, 0, 0], ["Pa", "12e", 0.2366, 0, 0], ["Br", "6b", 0, 0.5, 0.5], ["Br", "24h", 0, 0.2552, 0.2552]], "relaxed_in": "r²SCAN+U+rVV10 (U = 1.7 eV on Mn)", "starting_structure": "a guess, made by putting other elements into another crystal's structure, and relaxing or resizing it with learned potentials"}, "values": {"band_gap_eV": 0.26, "gap_type": "indirect", "valence_top_at": "Γ", "conduction_bottom_at": "P", "least_direct_gap_eV": 0.62, "least_direct_gap_at": "near k = (0.39, 0.39, 0.07)", "band_gap_with_spin_orbit_eV": null, "sizes_of_the_largest_moments_within_atomic_spheres_μB": {"Pa": 1.02, "Mn": 0.91}}, "ground_state": {"method": "r²SCAN+U+rVV10", "program": "dft", "energy_above_hull_meV_per_atom": 143, "band_gap_eV": 0.0, "band_gap_with_spin_orbit_eV": 0.0, "magnetic_order": "ferrimagnetic", "kind_of_order_is_decided_in_this_method": false}, "notes_on_the_results": {"notes": ["Both edges belong to the minority spin.", "HSE06's state is the lower of two that were found with the d or f orbitals filled differently, by 7 meV per atom.", "HSE06's run for the gap ends with other moments than the ground state's: the net moment per formula unit goes from 6.00 to 8.00 μB.", "The remaining notes are on the crystal's structure and ground state.", "The lowest calculated mixture of competing phases rests on the fitted energy of Mn, with which that metal's compounds are usually off by 0.1 eV for each of its atoms, and seldom by over 0.3. Alloys and other metal-rich compounds of Mn are left out in r²SCAN+U+rVV10, and one of them might lower the mixture.", "The magnetic order is undecided, since the lowest states are too close to rank with confidence.", "The crystal comes out as a metal with its U, which suits insulators: a U favours moments, and an order of charges or orbitals that would open a gap can be missed.", "Spin–orbit coupling takes the ground state's density of states at the Fermi level from 0.34 to 0.54 per eV per atom. So large a change may come from a sharp peak, and is then unreliable."]}, "run_times": {"this_property": ["HSE06 single point with band energies, 6 runs (22 atoms, 3×3×3 k-mesh, spin-polarised): from 3.9 min (bands at 6 k-points) to 42 min (bands at 19 k-points) on 32 vCPUs, summing to 91 min.", "PBEsol+U single point, 5 runs (22 atoms, 2×2×2 k-mesh, spin-polarised): 37 to 64 s each on 4 vCPUs (Intel Xeon), summing to 4.6 min.", "PBEsol+U search for the lowest filling of the orbitals (22 atoms, 2×2×2 k-mesh, spin-polarised, light settings): 6.2 min on 4 vCPUs (Intel Xeon).", "Together these used 49 vCPU-hours."]}}